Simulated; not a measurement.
{"formula": "BaPd2F8", "space_group": "C2/m", "property": "lattice thermal conductivity", "of": {"temperature_K": 300}, "method": {"name": "harmonic phonons by finite displacements in r²SCAN", "program": "Our DFT code for the forces and phonopy 4.13 for the interpolation, with our own scripts for the force constants and sums", "known_error": "In our tests of r²SCAN, 11 of 136 crystals with a measured structure had an imaginary mode, and in 7 crystals whose lowest mode was at 20i to 73i cm⁻¹, VASP's lay within 9 cm⁻¹ of it."}, "notes": ["Its magnetic state has less symmetry than its space group, as has any distortion that comes with it, which can split modes, and where it makes two kinds of one named point, the softer is listed.", "Wavevectors q are in the reciprocal axes of the conventional cell.", "The remaining notes are on the crystal's structure and ground state.", "r²SCAN can choose the wrong magnetic order, or give one to a crystal that really has none."], "caution": "The crystal's structure or ground state is in some doubt; see the notes after the results.", "structure": {"cell": {"a": 9.693, "b": 8.212, "c": 4.459, "beta": 102.21}, "sites": [["Ba", "2a", 0, 0, 0], ["Pd", "4i", 0.381, 0, 0.7084], ["F", "4i", 0.1762, 0, 0.6324], ["F", "4i", 0.4045, 0, 0.2179], ["F", "8j", 0.1159, 0.2664, 0.2796]], "relaxed_in": "r²SCAN", "starting_structure": "a calculated one from the Alexandria database"}, "values": {"conductivity_W_per_m_K": null}, "ground_state": {"method": "r²SCAN", "program": "our DFT code", "energy_above_hull_meV_per_atom": 106, "magnetic_order": "antiferromagnetic"}, "notes_on_the_results": {"notes": ["No conductivity was calculated, since the Boltzmann equation needs every phonon to be real.", "There are imaginary modes at 1 of the 8 wavevectors that were calculated. The lowest calculated mode is 18i cm⁻¹ at the zone-boundary point q = (1, 0, 0). It has 44% of its kinetic energy on Pd, 31% on F and 25% on Ba. So the crystal would probably distort at 0 K, unless zero-point motion prevents it. Heat can make such a structure stable, which harmonic phonons can't show.", "The remaining notes are on the crystal's structure and ground state.", "Without a U, the gap in r²SCAN of a compound with moments on an open d shell can be several times too narrow."]}, "run_times": {"this_property": ["Our DFT code, r²SCAN single point, 163 runs (spin-polarised): from 8 s (22 atoms, 72 k-points) to 78 s (44 atoms, 36 k-points) on 16 vCPUs, summing to 84 min.", "Our DFT code, PBEsol+U single point, 4 runs (22 atoms, spin-polarised): from 9 s (18 k-points, light settings) to 31 s (32 k-points) on 4 vCPUs (Intel Xeon), summing to 72 s.", "Our DFT code, PBEsol+U single point (22 atoms, 120 k-points, spin-polarised): 20 s on 16 vCPUs (Intel Xeon).", "Our DFT code, PBEsol+U search for the lowest filling of the orbitals, 2 runs (22 atoms, 8 k-points, spin-polarised, light settings): 10 to 17 s each on 4 vCPUs (Intel Xeon).", "Our DFT code, PBEsol+U relaxation (22 atoms, 32 k-points, spin-polarised, 7 steps): 19 s on 16 vCPUs (Intel Xeon).", "Our DFT code, PBEsol+U single point with band energies, 3 runs (22 atoms, 120 k-points, spin-polarised): from 15 s (bands at 30 k-points) to 51 s (bands at 118 k-points) on 16 vCPUs, summing to 1.7 min.", "Our DFT code, PBEsol+U DFPT permittivity and Born charges with their ground state (22 atoms, 48 k-points, further k-points of its own for the field's response, spin-polarised): 64 s on 16 vCPUs (Intel Xeon).", "phonopy, phonon spectrum and thermal properties from given force constants (11 atoms): 14 s on 4 vCPUs (Intel Xeon).", "phonopy, phonon density of states from given force constants (11 atoms): 6 s on 4 vCPUs (Intel Xeon).", "Together these used 23 vCPU-hours."]}}